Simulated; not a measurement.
{"formula": "C13H13CuKN2O3S", "space_group": "P-1", "property": "orbital make-up of the electronic states", "method": {"name": "r²SCAN+rVV10, with Löwdin's projections of the states", "program": "our DFT code", "known_error": "In our tests on 61 crystals, our DFT code and VASP agreed within 0.05 eV on a centre and 1 point on a share nine times in ten, but another choice of orbitals often changes a share by 10 to 60% of itself, and typically moves a centre by 0.1 eV, or by 0.3 for an early metal's d and 0.7 for a metal's p."}, "notes": ["Our DFT code projects the states on free atoms' orbitals, made orthogonal by Löwdin's method, and our own script averages over energy, so counts and shares are approximate.", "A shell's centre is the mean energy of the middle 80% of its filled states, over all its element's atoms, and its marks are the means around their 10% and 90% points. Its count includes its share of the bonds, so a formally empty shell has one too.", "What a shell has below the lowest energy that is counted, as in the 2s bands of N, O and F, is left out, so its count can be short.", "Energies are from the valence-band top, and states are counted down to −12 eV, or −17 for K 3p. A shell may have gaps between its marks, so its centre is a mean and needn't be a level. Weight in a distant band can pull a mark far out, and the centre too.", "The shares of the highest filled and the lowest empty state are means over any states that are degenerate with them. Those within 0.3 eV can differ, since a flatter band nearby can outweigh that state.", "The rest of the states lies in shells that aren't named, such as most elements' outer s, or in no orbital, as between the atoms. Most metals' empty p shells aren't projected on, so their neighbours' counts and shares take in part of that weight.", "The remaining notes are on the crystal's structure and ground state.", "r²SCAN binds monovalent Cu in oxides too weakly against divalent Cu and the metal, by about 0.1 eV for each Cu atom in our test against measurement. So it makes Cu₂O unstable against CuO and Cu, though the real one is stable.", "Without a U, the gap in r²SCAN+rVV10 of a compound with moments on an open d shell can be several times too narrow.", "r²SCAN+rVV10 can choose the wrong magnetic order, or give one to a crystal that really has none."], "caution": "The crystal's structure or ground state is in some doubt; see the notes after the results.", "values": {"filled_shells": {"K 3p": {"electrons_per_atom": 6.0, "centre_eV": -12.47, "lower_mark_eV": -12.5, "upper_mark_eV": -12.4}, "Cu 3d": {"electrons_per_atom": 9.3, "centre_eV": -2.45, "lower_mark_eV": -4.9, "upper_mark_eV": -1.0}, "C 2p": {"electrons_per_atom": 2.7, "centre_eV": -5.19, "lower_mark_eV": -9.2, "upper_mark_eV": -2.0}, "O 2p": {"electrons_per_atom": 4.7, "centre_eV": -3.94, "lower_mark_eV": -7.9, "upper_mark_eV": -1.1}, "N 2p": {"electrons_per_atom": 3.7, "centre_eV": -4.5, "lower_mark_eV": -8.3, "upper_mark_eV": -0.9}, "H 1s": {"electrons_per_atom": 0.7, "centre_eV": -5.48, "lower_mark_eV": -9.6, "upper_mark_eV": -3.1}, "S 3p": {"electrons_per_atom": 4.3, "centre_eV": -2.5, "lower_mark_eV": -6.2, "upper_mark_eV": -0.6}}, "shares_within_0.3_eV_of_the_valence_band_top_percent": {"C 2p": 37, "O 2p": 27, "Cu 3d": 14, "N 2p": 11, "S 3p": 6, "H 1s": 1, "the rest": 4}, "shares_within_0.3_eV_of_the_conduction_band_bottom_percent": {"Cu 3d": 54, "O 2p": 18, "N 2p": 10, "C 2p": 6, "S 3p": 3, "H 1s": 2, "the rest": 9}, "shares_of_the_highest_filled_state_percent": {"C 2p": 52, "O 2p": 24, "N 2p": 10, "Cu 3d": 7, "S 3p": 5, "H 1s": 1, "the rest": 2}, "shares_of_the_lowest_empty_state_percent": {"Cu 3d": 54, "O 2p": 17, "N 2p": 9, "C 2p": 6, "S 3p": 3, "H 1s": 2, "the rest": 9}, "other_spins_edge_below_the_valence_band_top_eV": 0.01, "other_spins_edge_above_the_conduction_band_bottom_eV": 0.91, "top_and_bottom_have_opposite_spins": false}, "structure": {"cell": {"a": 8.367, "b": 9.53, "c": 9.872, "alpha": 75.9, "beta": 72.57, "gamma": 69.68}, "sites": [["K", "2i", 0.1221, 0.1694, 0.4312], ["Cu", "2i", 0.3299, 0.4485, 0.4163], ["C", "2i", 0.0393, 0.4315, 0.6691], ["C", "2i", 0.0352, 0.9254, 0.8373], ["C", "2i", 0.1035, 0.7728, 0.8311], ["C", "2i", 0.1418, 0.0195, 0.7664], ["C", "2i", 0.2773, 0.709, 0.7564], ["C", "2i", 0.2909, 0.7523, 0.3897], ["C", "2i", 0.3129, 0.9615, 0.6929], ["C", "2i", 0.3293, 0.2221, 0.9465], ["C", "2i", 0.3314, 0.5494, 0.7557], ["C", "2i", 0.3752, 0.7634, 0.0602], ["C", "2i", 0.3875, 0.8043, 0.686], ["C", "2i", 0.4744, 0.6951, 0.2942], ["C", "2i", 0.4844, 0.7921, 0.1433], ["O", "2i", 0.2098, 0.6537, 0.4559], ["O", "2i", 0.2267, 0.8881, 0.4008], ["O", "2i", 0.4503, 0.2442, 0.3841], ["N", "2i", 0.159, 0.3773, 0.5788], ["N", "2i", 0.4871, 0.4678, 0.7016], ["H", "2i", 0.0245, 0.6969, 0.8855], ["H", "2i", 0.0976, 0.0277, 0.1035], ["H", "2i", 0.0889, 0.1403, 0.7696], ["H", "2i", 0.2281, 0.495, 0.8052], ["H", "2i", 0.2466, 0.2057, 0.8882], ["H", "2i", 0.2417, 0.77, 0.1229], ["H", "2i", 0.2666, 0.332, 0.9832], ["H", "2i", 0.3326, 0.1366, 0.0431], ["H", "2i", 0.3682, 0.846, 0.9621], ["H", "2i", 0.3949, 0.0349, 0.6375], ["H", "2i", 0.4338, 0.6507, 0.0287], ["H", "2i", 0.426, 0.9079, 0.1679], ["H", "2i", 0.4337, 0.2859, 0.6577], ["S", "2i", 0.125, 0.4976, 0.2067]], "relaxed_in": "r²SCAN+rVV10", "starting_structure": "a measured one from the Crystallography Open Database"}, "ground_state": {"method": "r²SCAN+rVV10", "program": "our DFT code", "energy_above_hull_meV_per_atom": 183, "magnetic_order": "ferromagnetic", "kind_of_order_is_decided_in_this_method": false}, "notes_on_the_results": {"notes": ["The highest energy at which K 3p holds most of the states is −12.41 eV, and the next band begins 0.80 eV above that.", "The remaining notes are on the crystal's structure and ground state.", "The magnetic order is undecided, since the lowest states are too close to rank with confidence."]}, "run_times": {"this_property": ["Our DFT code, r²SCAN+rVV10 single point with density of states (68 atoms, 36 k-points, 336-point k-mesh for the density of states, spin-polarised): 6.8 min on 16 vCPUs (AMD EPYC)."]}}